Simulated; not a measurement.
{"formula": "V2Se3S", "space_group": "P-6m2", "property": "electric field gradients and quadrupole couplings", "method": {"name": "r²SCAN+rVV10", "program": "dft", "known_error": "In our tests on 74 crystals, none a known magnet or with a U, 83 quadrupole couplings lay typically 10% from the measured ones, but small ones can be far off, and in four salts with nearly degenerate d orbitals Fe's Mössbauer splittings were mostly 1.6 to 3 times too large."}, "notes": ["The gradients are for atoms at rest. Vzz is the tensor's principal value of largest size. A coupling is the size of eQVzz/h, for the isotope's tabulated quadrupole moment Q (Stone, IAEA, INDC(NDS)-0833, 2021). A site's number counts its element's sites in the structure's order.", "The gradients are those of the magnetic state, whose order, uneven filling of the orbitals or slight distortion can give a site a gradient or an asymmetry that the structure's symmetry forbids. Where it makes a site's atoms differ, the largest is given. An NQR line leaves out the hyperfine field of that order, which would split it.", "The remaining notes are on the crystal's structure and ground state.", "r²SCAN+rVV10 can give a metal moments that are too large, or that the real one lacks, and can choose the wrong order."], "caution": "Some of these results are doubtful; see the notes after them.", "values": {"sites": {"V1": {"Vzz_1e21_V_per_m2": -6.76, "asymmetry": 0.0, "Vzz_axis": "along c", "isotope": "51V", "quadrupole_coupling_size_MHz": 8.5, "highest_NQR_line_MHz": 1.82}, "V2": {"Vzz_1e21_V_per_m2": -5.29, "asymmetry": 0.0, "Vzz_axis": "along c", "isotope": "51V", "quadrupole_coupling_size_MHz": 6.65, "highest_NQR_line_MHz": 1.42}, "V3": {"Vzz_1e21_V_per_m2": -5.24, "asymmetry": 0.0, "Vzz_axis": "along c", "isotope": "51V", "quadrupole_coupling_size_MHz": 6.58, "highest_NQR_line_MHz": 1.41}, "Se1": {"Vzz_1e21_V_per_m2": -9.88, "asymmetry": 0.0}, "Se2": {"Vzz_1e21_V_per_m2": -9.86, "asymmetry": 0.0}, "Se3": {"Vzz_1e21_V_per_m2": -9.91, "asymmetry": 0.0}, "S": {"Vzz_1e21_V_per_m2": -5.18, "asymmetry": 0.0, "isotope": "33S", "quadrupole_coupling_size_MHz": 8.69, "highest_NQR_line_MHz": 4.35}}}, "structure": {"cell": {"a": 3.295, "c": 25.325}, "sites": [["V", "1a", 0, 0, 0], ["V", "1b", 0, 0, 0.5], ["V", "2h", "1/3", "2/3", 0.2452], ["Se", "2g", 0, 0, 0.1824], ["Se", "2g", 0, 0, 0.3081], ["Se", "2h", "1/3", "2/3", 0.4371], ["S", "2h", "1/3", "2/3", 0.0574]], "relaxed_in": "r²SCAN+rVV10", "starting_structure": "a calculated one from the Alexandria database"}, "ground_state": {"method": "r²SCAN+rVV10", "program": "dft", "energy_above_hull_meV_per_atom": 32, "magnetic_order": "ferrimagnetic", "kind_of_order_is_decided_in_this_method": false}, "notes_on_the_results": {"notes": ["By Löwdin's projections, V1's d orbitals hold 3.72 electrons, and dxy + dx²−y² − (dxz + dyz)/2 − dz² is −0.19, with z along the axis of Vzz; V2's d orbitals hold 3.84 electrons, and dxy + dx²−y² − (dxz + dyz)/2 − dz² is −0.11, with z along the axis of Vzz; V3's d orbitals hold 3.84 electrons, and dxy + dx²−y² − (dxz + dyz)/2 − dz² is −0.10, with z along the axis of Vzz. These counts move charge from anions to cations, so they compare only between sites with like neighbours, and to about 0.03 electron. A positive imbalance makes Vzz more positive, but uneven p orbitals, which aren't counted, often outweigh it.", "At Se1, Se2, Se3 and S, a coarser mesh of k-points may change the gradient by up to a quarter, or by 0.04 × 10²¹ V/m² where it is small.", "The remaining notes are on the crystal's structure and ground state.", "The magnetic order is undecided, since the lowest states are too close to rank with confidence. Its opposed V moments are equal, as in an antiferromagnet, and it counts as ferrimagnetic only because no symmetry relates their sites.", "The V ions lie on a symmetry axis and, by a rough count from the net moment, may have their d level partly filled, and no run started from a Jahn–Teller distortion that alternates from ion to ion. So r²SCAN+rVV10 could have missed a gap that needs such a distortion, or an order of the orbitals or charges.", "The ground state's bands, in r²SCAN+rVV10, touch or overlap only slightly, and that functional can close a real gap."]}, "run_times": {"this_property": ["r²SCAN+rVV10 single point with electric field gradients, 2 runs (12 atoms, spin-polarised): 42 s (450 k-points) and 62 s (1,083 k-points) on 16 vCPUs (AMD EPYC).", "r²SCAN+rVV10 single point (12 atoms, 450 k-points, spin-polarised): 51 s on 16 vCPUs (AMD EPYC).", "Together these used 41 vCPU-minutes."]}}